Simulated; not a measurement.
{"material": "amorphous Ca₀.₈B₀.₂O₁.₁ on GaN", "family": "amorphous insulators on GaN and silicon carbide", "design": {"channel": "GaN", "host": "Ca", "guest": "B", "share": 0.2, "nitrogen": 0}, "what": "one periodic stack of amorphous Ca₀.₈B₀.₂O₁.₁ and GaN(0001), with two interfaces", "formula": "Ca48Ga120B12H18N120O75", "method": "Quenched from the melt with the learned potential PET-MAD, and partly relaxed in r²SCAN with the channel's inner planes held. The barriers use this stack's line-up, HSE06 edges for the channel, and dielectric-dependent PBE0 edges for the vibrating glass. The channel is two mirrored halves, whose backs are capped with hydrogen and face each other across a gap.", "check_against_measurements": {"summary": "Barriers for holes were compared with 18 photoemission values from three groups, mostly of simple oxides on GaN. A change of insulator within one group's values was 0.63 eV off, against 1.03 eV for predicting no change, but among the metal oxides alone it was hardly better than predicting no change. Barriers for electrons failed the same check (1.6 eV off, no better than no change), and oxynitrides, the interface's own dipole and the other properties are unchecked.", "properties": {"barrier for holes": {"bar": "missed, with an error in a change of 0.63 eV, where 0.5 was allowed and predicting no change gives 1.03", "least_change_taken_as_resolved": "0.65 eV"}}, "failed": {"barrier for electrons": "an error in a change of 1.63 eV, against a bar of 0.50 and 1.60 for predicting no change"}}, "known_limit": "Against 12 measured cases on GaN and SiC, ten of this method's conduction edges were within about 0.8 eV, as often high as low. MgO's was about 3 eV too low, and that of an oxide of Al and Ti 1.5 eV too high. So a change in the barrier for electrons between insulators was no better than predicting none.", "caveats": ["By our own rule, a cell is partly crystallised if its cations' strongest Bragg peak is over half a perfect crystal's. Glassy ones have 0.15 to 0.4 of it, and some lie between.", "The hybrid's gaps of these glasses can miss those of real films by about 2 eV either way. Silica's is 9.9 eV against a measured 8.9 (Afanas'ev and Stesmans, 2000), and MgO's barriers on GaN are 2.3 eV for holes and 0.1 for electrons, against a measured 1.2 and 2.8 (Supardan and colleagues, 2019)."], "quench_ps": 13.8, "partly_crystallised": false, "strongest_bragg_peak_of_the_cations": 0.172, "barriers_ev": {"electrons": 1.701, "holes": 0.615}, "r2scan_gap_at_one_k_point_ev": 1.999, "largest_force_left_ev_angstrom": 0.227, "structure_from_learned_potential": {"lattice_angstrom": [[9.567, 5.524, 0.0], [-9.567, 5.524, 0.0], [0.0, 0.0, 54.924]], "sites_fractional": [["Ga", 0.0019, 0.4945, 0.513], ["Ga", 0.1694, 0.8313, 0.5141], ["Ga", 0.0017, 0.0005, 0.513], ["Ga", 0.1702, 0.331, 0.5118], ["Ga", 0.3329, 0.6646, 0.5091], ["Ga", 0.3328, 0.1642, 0.5122], ["Ga", 0.5014, 0.4987, 0.5037], ["Ga", 0.669, 0.8366, 0.5097], ["Ga", 0.4986, 0.9978, 0.5093], ["Ga", 0.6703, 0.3297, 0.5104], ["Ga", 0.8386, 0.6643, 0.513], ["Ga", 0.8297, 0.1633, 0.5078], ["N", 0.1659, 0.6638, 0.4999], ["N", 0.3322, 0.9972, 0.4995], ["N", 0.1684, 0.1647, 0.4993], ["N", 0.3345, 0.4994, 0.4984], ["N", 0.5011, 0.8317, 0.4979], ["N", 0.504, 0.3326, 0.4992], ["N", 0.6705, 0.6682, 0.5001], ["N", 0.8341, 0.9977, 0.4987], ["N", 0.6621, 0.1626, 0.4976], ["N", 0.8361, 0.4983, 0.4998], ["N", 0.002, 0.832, 0.5007], ["N", 0.0018, 0.3299, 0.4992], ["Ga", 0.1653, 0.6668, 0.4642], ["Ga", 0.332, 0.9988, 0.464], ["Ga", 0.1665, 0.166, 0.4642], ["Ga", 0.331, 0.4995, 0.4625], ["Ga", 0.5002, 0.8335, 0.4628], ["Ga", 0.5001, 0.3303, 0.463], ["Ga", 0.6699, 0.669, 0.4631], ["Ga", 0.8347, 0.9999, 0.4633], ["Ga", 0.6657, 0.166, 0.4626], ["Ga", 0.8346, 0.5003, 0.4642], ["Ga", 0.0012, 0.8338, 0.4649], ["Ga", 0.001, 0.3341, 0.4638], ["N", 0.0, 0.5, 0.4519], ["N", 0.1667, 0.8333, 0.4519], ["N", 0.0, 0.0, 0.4519], ["N", 0.1667, 0.3333, 0.4519], ["N", 0.3333, 0.6667, 0.4519], ["N", 0.3333, 0.1667, 0.4519], ["N", 0.5, 0.5, 0.4519], ["N", 0.6667, 0.8333, 0.4519], ["N", 0.5, 0.0, 0.4519], ["N", 0.6667, 0.3333, 0.4519], ["N", 0.8333, 0.6667, 0.4519], ["N", 0.8333, 0.1667, 0.4519], ["Ga", 0.0, 0.5, 0.4163], ["Ga", 0.1667, 0.8333, 0.4163], ["Ga", 0.0, 0.0, 0.4163], ["Ga", 0.1667, 0.3333, 0.4163], ["Ga", 0.3333, 0.6667, 0.4163], ["Ga", 0.3333, 0.1667, 0.4163], ["Ga", 0.5, 0.5, 0.4163], ["Ga", 0.6667, 0.8333, 0.4163], ["Ga", 0.5, 0.0, 0.4163], ["Ga", 0.6667, 0.3333, 0.4163], ["Ga", 0.8333, 0.6667, 0.4163], ["Ga", 0.8333, 0.1667, 0.4163], ["N", 0.1667, 0.6667, 0.4046], ["N", 0.3333, 1.0, 0.4046], ["N", 0.1667, 0.1667, 0.4046], ["N", 0.3333, 0.5, 0.4046], ["N", 0.5, 0.8333, 0.4046], ["N", 0.5, 0.3333, 0.4046], ["N", 0.6667, 0.6667, 0.4046], ["N", 0.8333, 1.0, 0.4046], ["N", 0.6667, 0.1667, 0.4046], ["N", 0.8333, 0.5, 0.4046], ["N", 0.0, 0.8333, 0.4046], ["N", 1.0, 0.3333, 0.4046], ["Ga", 0.1667, 0.6667, 0.369], ["Ga", 0.3333, 1.0, 0.369], ["Ga", 0.1667, 0.1667, 0.369], ["Ga", 0.3333, 0.5, 0.369], ["Ga", 0.5, 0.8333, 0.369], ["Ga", 0.5, 0.3333, 0.369], ["Ga", 0.6667, 0.6667, 0.369], ["Ga", 0.8333, 1.0, 0.369], ["Ga", 0.6667, 0.1667, 0.369], ["Ga", 0.8333, 0.5, 0.369], ["Ga", 0.0, 0.8333, 0.369], ["Ga", 1.0, 0.3333, 0.369], ["N", 0.0, 0.5, 0.3573], ["N", 0.1667, 0.8333, 0.3573], ["N", 0.0, 0.0, 0.3573], ["N", 0.1667, 0.3333, 0.3573], ["N", 0.3333, 0.6667, 0.3573], ["N", 0.3333, 0.1667, 0.3573], ["N", 0.5, 0.5, 0.3573], ["N", 0.6667, 0.8333, 0.3573], ["N", 0.5, 0.0, 0.3573], ["N", 0.6667, 0.3333, 0.3573], ["N", 0.8333, 0.6667, 0.3573], ["N", 0.8333, 0.1667, 0.3573], ["Ga", 0.0, 0.5, 0.3217], ["Ga", 0.1667, 0.8333, 0.3217], ["Ga", 0.0, 0.0, 0.3217], ["Ga", 0.1667, 0.3333, 0.3217], ["Ga", 0.3333, 0.6667, 0.3217], ["Ga", 0.3333, 0.1667, 0.3217], ["Ga", 0.5, 0.5, 0.3217], ["Ga", 0.6667, 0.8333, 0.3217], ["Ga", 0.5, 0.0, 0.3217], ["Ga", 0.6667, 0.3333, 0.3217], ["Ga", 0.8333, 0.6667, 0.3217], ["Ga", 0.8333, 0.1667, 0.3217], ["N", 0.1667, 0.6667, 0.31], ["N", 0.3333, 1.0, 0.31], ["N", 0.1667, 0.1667, 0.31], ["N", 0.3333, 0.5, 0.31], ["N", 0.5, 0.8333, 0.31], ["N", 0.5, 0.3333, 0.31], ["N", 0.6667, 0.6667, 0.31], ["N", 0.8333, 1.0, 0.31], ["N", 0.6667, 0.1667, 0.31], ["N", 0.8333, 0.5, 0.31], ["N", 0.0, 0.8333, 0.31], ["N", 1.0, 0.3333, 0.31], ["H", 0.3333, 1.0, 0.2915], ["H", 0.1667, 0.1667, 0.2915], ["H", 0.3333, 0.5, 0.2915], ["H", 0.5, 0.8333, 0.2915], ["H", 0.6667, 0.6667, 0.2915], ["H", 0.6667, 0.1667, 0.2915], ["H", 0.8333, 0.5, 0.2915], ["H", 0.0, 0.8333, 0.2915], ["H", 1.0, 0.3333, 0.2915], ["Ga", 0.0033, 0.5089, 0.0008], ["Ga", 0.1747, 0.8293, 0.0004], ["Ga", 0.9897, 0.983, 0.0014], ["Ga", 0.1384, 0.3154, 0.9989], ["Ga", 0.3383, 0.6666, 0.9961], ["Ga", 0.3238, 0.1608, 0.9981], ["Ga", 0.5024, 0.497, 0.9962], ["Ga", 0.6679, 0.8495, 1.0], ["Ga", 0.5225, 0.0002, 0.0013], ["Ga", 0.6707, 0.3337, 0.999], ["Ga", 0.8389, 0.6881, 0.0024], ["Ga", 0.84, 0.1657, 0.0001], ["N", 0.1755, 0.6658, 0.0117], ["N", 0.344, 0.0006, 0.0094], ["N", 0.1562, 0.1589, 0.0109], ["N", 0.3252, 0.4878, 0.0073], ["N", 0.4946, 0.825, 0.0131], ["N", 0.498, 0.3298, 0.0098], ["N", 0.6618, 0.6717, 0.0102], ["N", 0.8372, 0.0018, 0.0135], ["N", 0.6759, 0.1729, 0.0126], ["N", 0.8327, 0.5109, 0.0103], ["N", 0.0133, 0.8342, 0.014], ["N", 0.9955, 0.3425, 0.0134], ["Ga", 0.1688, 0.6665, 0.047], ["Ga", 0.3351, 0.0004, 0.0463], ["Ga", 0.1655, 0.1661, 0.0468], ["Ga", 0.3321, 0.4987, 0.0452], ["Ga", 0.4985, 0.8314, 0.0477], ["Ga", 0.4997, 0.3331, 0.046], ["Ga", 0.6645, 0.667, 0.0467], ["Ga", 0.8335, 0.0004, 0.0481], ["Ga", 0.6683, 0.1678, 0.0476], ["Ga", 0.8332, 0.5008, 0.0468], ["Ga", 0.0021, 0.8338, 0.0486], ["Ga", 0.9997, 0.3345, 0.0479], ["N", 0.0, 0.5, 0.0589], ["N", 0.1667, 0.8333, 0.0589], ["N", 0.0, 0.0, 0.0589], ["N", 0.1667, 0.3333, 0.0589], ["N", 0.3333, 0.6667, 0.0589], ["N", 0.3333, 0.1667, 0.0589], ["N", 0.5, 0.5, 0.0589], ["N", 0.6667, 0.8333, 0.0589], ["N", 0.5, 0.0, 0.0589], ["N", 0.6667, 0.3333, 0.0589], ["N", 0.8333, 0.6667, 0.0589], ["N", 0.8333, 0.1667, 0.0589], ["Ga", 0.0, 0.5, 0.0946], ["Ga", 0.1667, 0.8333, 0.0946], ["Ga", 0.0, 0.0, 0.0946], ["Ga", 0.1667, 0.3333, 0.0946], ["Ga", 0.3333, 0.6667, 0.0946], ["Ga", 0.3333, 0.1667, 0.0946], ["Ga", 0.5, 0.5, 0.0946], ["Ga", 0.6667, 0.8333, 0.0946], ["Ga", 0.5, 0.0, 0.0946], ["Ga", 0.6667, 0.3333, 0.0946], ["Ga", 0.8333, 0.6667, 0.0946], ["Ga", 0.8333, 0.1667, 0.0946], ["N", 0.1667, 0.6667, 0.1062], ["N", 0.3333, 1.0, 0.1062], ["N", 0.1667, 0.1667, 0.1062], ["N", 0.3333, 0.5, 0.1062], ["N", 0.5, 0.8333, 0.1062], ["N", 0.5, 0.3333, 0.1062], ["N", 0.6667, 0.6667, 0.1062], ["N", 0.8333, 1.0, 0.1062], ["N", 0.6667, 0.1667, 0.1062], ["N", 0.8333, 0.5, 0.1062], ["N", 0.0, 0.8333, 0.1062], ["N", 1.0, 0.3333, 0.1062], ["Ga", 0.1667, 0.6667, 0.1419], ["Ga", 0.3333, 1.0, 0.1419], ["Ga", 0.1667, 0.1667, 0.1419], ["Ga", 0.3333, 0.5, 0.1419], ["Ga", 0.5, 0.8333, 0.1419], ["Ga", 0.5, 0.3333, 0.1419], ["Ga", 0.6667, 0.6667, 0.1419], ["Ga", 0.8333, 1.0, 0.1419], ["Ga", 0.6667, 0.1667, 0.1419], ["Ga", 0.8333, 0.5, 0.1419], ["Ga", 0.0, 0.8333, 0.1419], ["Ga", 1.0, 0.3333, 0.1419], ["N", 0.0, 0.5, 0.1535], ["N", 0.1667, 0.8333, 0.1535], ["N", 0.0, 0.0, 0.1535], ["N", 0.1667, 0.3333, 0.1535], ["N", 0.3333, 0.6667, 0.1535], ["N", 0.3333, 0.1667, 0.1535], ["N", 0.5, 0.5, 0.1535], ["N", 0.6667, 0.8333, 0.1535], ["N", 0.5, 0.0, 0.1535], ["N", 0.6667, 0.3333, 0.1535], ["N", 0.8333, 0.6667, 0.1535], ["N", 0.8333, 0.1667, 0.1535], ["Ga", 0.0, 0.5, 0.1891], ["Ga", 0.1667, 0.8333, 0.1891], ["Ga", 0.0, 0.0, 0.1891], ["Ga", 0.1667, 0.3333, 0.1891], ["Ga", 0.3333, 0.6667, 0.1891], ["Ga", 0.3333, 0.1667, 0.1891], ["Ga", 0.5, 0.5, 0.1891], ["Ga", 0.6667, 0.8333, 0.1891], ["Ga", 0.5, 0.0, 0.1891], ["Ga", 0.6667, 0.3333, 0.1891], ["Ga", 0.8333, 0.6667, 0.1891], ["Ga", 0.8333, 0.1667, 0.1891], ["N", 0.1667, 0.6667, 0.2008], ["N", 0.3333, 1.0, 0.2008], ["N", 0.1667, 0.1667, 0.2008], ["N", 0.3333, 0.5, 0.2008], ["N", 0.5, 0.8333, 0.2008], ["N", 0.5, 0.3333, 0.2008], ["N", 0.6667, 0.6667, 0.2008], ["N", 0.8333, 1.0, 0.2008], ["N", 0.6667, 0.1667, 0.2008], ["N", 0.8333, 0.5, 0.2008], ["N", 0.0, 0.8333, 0.2008], ["N", 1.0, 0.3333, 0.2008], ["H", 0.3333, 1.0, 0.2194], ["H", 0.1667, 0.1667, 0.2194], ["H", 0.3333, 0.5, 0.2194], ["H", 0.5, 0.8333, 0.2194], ["H", 0.6667, 0.6667, 0.2194], ["H", 0.6667, 0.1667, 0.2194], ["H", 0.8333, 0.5, 0.2194], ["H", 0.0, 0.8333, 0.2194], ["H", 1.0, 0.3333, 0.2194], ["O", 0.4256, 0.5208, 0.6878], ["O", 0.1831, 0.025, 0.5962], ["O", 0.1153, 0.5017, 0.7053], ["O", 0.5463, 0.9101, 0.6894], ["B", 0.7889, 0.2127, 0.7448], ["B", 0.9658, 0.753, 0.7849], ["Ca", 0.4551, 0.2232, 0.8248], ["O", 0.7629, 0.1116, 0.9233], ["Ca", 0.7879, 0.9433, 0.8992], ["Ca", 0.0152, 0.8549, 0.5687], ["Ca", 0.9846, 0.8007, 0.6829], ["Ca", 0.6503, 0.9972, 0.5836], ["Ca", 0.5323, 0.9154, 0.6419], ["Ca", 0.7795, 0.0041, 0.6959], ["Ca", 0.0905, 0.3209, 0.6254], ["O", 0.8037, 0.1123, 0.7323], ["Ca", 0.8549, 0.6536, 0.6165], ["Ca", 0.4891, 0.2601, 0.9485], ["O", 0.6319, 0.4586, 0.735], ["Ca", 0.8345, 0.924, 0.6274], ["Ca", 0.7874, 0.703, 0.7342], ["O", 0.7771, 0.2425, 0.5778], ["O", 0.0868, 0.0844, 0.6314], ["B", 0.5619, 0.3903, 0.598], ["Ca", 0.689, 0.4091, 0.6594], ["Ca", 0.6732, 0.6856, 0.5671], ["Ca", 0.7157, 0.3992, 0.769], ["O", 0.7871, 0.3935, 0.6938], ["O", 0.6594, 0.9849, 0.9767], ["O", 0.4463, 0.429, 0.9062], ["Ca", 0.9601, 0.376, 0.6764], ["Ca", 0.325, 0.8703, 0.7854], ["O", 0.4544, 0.9517, 0.8956], ["Ca", 0.4355, 0.5627, 0.6209], ["O", 0.5691, 0.1775, 0.8541], ["O", 0.5513, 0.1576, 0.6502], ["Ca", 0.5397, 0.9208, 0.9404], ["O", 0.9073, 0.7936, 0.8035], ["O", 0.2572, 0.9861, 0.8983], ["O", 0.2301, 0.0873, 0.8455], ["Ca", 0.8693, 0.0227, 0.9498], ["B", 0.0312, 0.659, 0.9573], ["Ca", 0.171, 0.188, 0.6774], ["O", 0.0085, 0.7618, 0.721], ["Ca", 0.3537, 0.984, 0.858], ["B", 0.1278, 0.099, 0.6074], ["O", 0.0266, 0.6611, 0.5935], ["Ca", 0.539, 0.9524, 0.7317], ["O", 0.5759, 0.666, 0.7623], ["Ca", 0.5983, 0.267, 0.717], ["O", 0.2305, 0.244, 0.7209], ["O", 0.234, 0.5344, 0.6053], ["O", 0.993, 0.9989, 0.9188], ["B", 0.8386, 0.0271, 0.8512], ["O", 0.9465, 0.4083, 0.6365], ["O", 0.4965, 0.952, 0.5438], ["O", 0.6498, 0.7851, 0.9286], ["O", 0.1301, 0.7872, 0.9677], ["Ca", 0.1841, 0.6294, 0.5692], ["Ca", 0.1395, 0.6341, 0.6276], ["Ca", 0.7358, 0.2476, 0.6195], ["B", 0.3721, 0.9881, 0.909], ["O", 0.5475, 0.5052, 0.963], ["Ca", 0.0517, 0.2873, 0.7236], ["O", 0.9767, 0.1887, 0.6844], ["O", 0.1958, 0.3488, 0.5442], ["O", 0.8271, 0.8074, 0.5942], ["O", 0.182, 0.8315, 0.5472], ["O", 0.7939, 0.152, 0.5411], ["O", 0.19, 0.0025, 0.6829], ["O", 0.6922, 0.3055, 0.5434], ["O", 0.1063, 0.8201, 0.7811], ["O", 0.0112, 0.5317, 0.9666], ["Ca", 0.9957, 0.2038, 0.5614], ["O", 0.9824, 0.0084, 0.5454], ["O", 0.4274, 0.994, 0.8171], ["Ca", 0.8499, 0.4926, 0.5692], ["O", 0.6812, 0.3013, 0.9666], ["O", 0.7567, 0.06, 0.6187], ["O", 0.376, 0.6983, 0.543], ["O", 0.2712, 0.4049, 0.6537], ["O", 0.4586, 0.9676, 0.6012], ["B", 0.4927, 0.719, 0.7545], ["Ca", 0.4298, 0.4629, 0.7289], ["Ca", 0.32, 0.2992, 0.5705], ["O", 0.8992, 0.3453, 0.749], ["Ca", 0.1275, 0.0718, 0.8837], ["O", 0.4612, 0.2537, 0.5977], ["O", 0.6242, 0.8315, 0.5448], ["O", 0.3857, 0.7034, 0.9638], ["Ca", 0.3593, 0.0181, 0.5682], ["O", 0.2827, 0.1442, 0.9658], ["Ca", 0.7667, 0.6844, 0.9456], ["B", 0.4953, 0.826, 0.5438], ["O", 0.408, 0.0414, 0.7204], ["O", 0.4044, 0.0296, 0.9329], ["Ca", 0.6787, 0.6277, 0.7947], ["Ca", 0.0247, 0.9886, 0.8248], ["Ca", 0.6495, 0.0768, 0.8288], ["O", 0.8007, 0.8181, 0.6984], ["Ca", 0.8604, 0.3147, 0.9476], ["O", 0.4355, 0.6835, 0.7313], ["Ca", 0.388, 0.9874, 0.6803], ["Ca", 0.9646, 0.5432, 0.7247], ["Ca", 0.6501, 0.6777, 0.6711], ["O", 0.0064, 0.4809, 0.5458], ["O", 0.527, 0.4891, 0.589], ["O", 0.9231, 0.9846, 0.8628], ["Ca", 0.1535, 0.9567, 0.94], ["O", 0.4722, 0.8151, 0.7674], ["O", 0.6553, 0.1825, 0.7514], ["O", 0.851, 0.0527, 0.8267], ["O", 0.5042, 0.4485, 0.6536], ["O", 0.8219, 0.6522, 0.5462], ["Ca", 0.3685, 0.077, 0.6244], ["O", 0.3637, 0.1782, 0.5441], ["O", 0.1177, 0.2012, 0.5939], ["Ca", 0.658, 0.157, 0.8893], ["O", 0.614, 0.3386, 0.907], ["O", 0.8281, 0.6527, 0.6552], ["O", 0.8786, 0.8513, 0.9749], ["Ca", 0.1941, 0.0073, 0.724], ["O", 0.7376, 0.0365, 0.8647], ["O", 0.9541, 0.6629, 0.9387], ["O", 0.5935, 0.4013, 0.8008], ["O", 0.6966, 0.435, 0.6057], ["O", 0.8655, 0.6407, 0.7707], ["O", 0.6048, 0.7606, 0.6375], ["B", 0.753, 0.2347, 0.5533], ["Ca", 0.3326, 0.669, 0.6927], ["B", 0.5338, 0.3882, 0.9043], ["O", 0.975, 0.2192, 0.9728], ["Ca", 0.4466, 0.5897, 0.9388], ["B", 0.3974, 0.4534, 0.6656], ["O", 0.2975, 0.7842, 0.656]]}, "structure_after_r2scan": {"lattice_angstrom": [[9.567, 5.524, 0.0], [-9.567, 5.524, 0.0], [0.0, 0.0, 54.924]], "sites_fractional": [["Ga", 0.0023, 0.4951, 0.5133], ["Ga", 0.1687, 0.8335, 0.5145], ["Ga", 0.0029, 0.0051, 0.5135], ["Ga", 0.173, 0.3327, 0.5118], ["Ga", 0.3325, 0.6652, 0.5095], ["Ga", 0.333, 0.165, 0.5118], ["Ga", 0.5004, 0.4985, 0.5043], ["Ga", 0.6683, 0.8359, 0.51], ["Ga", 0.4992, 0.9982, 0.5091], ["Ga", 0.6698, 0.3303, 0.5105], ["Ga", 0.8371, 0.6654, 0.5134], ["Ga", 0.829, 0.1631, 0.5082], ["N", 0.1657, 0.6651, 0.5002], ["N", 0.3325, 0.9973, 0.4995], ["N", 0.1694, 0.1664, 0.499], ["N", 0.3353, 0.5017, 0.4982], ["N", 0.501, 0.8316, 0.4979], ["N", 0.5045, 0.3335, 0.499], ["N", 0.6696, 0.6682, 0.5001], ["N", 0.8332, 0.9977, 0.499], ["N", 0.6625, 0.1636, 0.4976], ["N", 0.8364, 0.4995, 0.5001], ["N", 0.0013, 0.8342, 0.5012], ["N", 0.0019, 0.33, 0.4995], ["Ga", 0.1653, 0.667, 0.4645], ["Ga", 0.332, 0.9988, 0.4641], ["Ga", 0.1664, 0.1661, 0.4641], ["Ga", 0.3313, 0.4999, 0.4626], ["Ga", 0.5002, 0.8334, 0.4629], ["Ga", 0.5003, 0.3307, 0.4631], ["Ga", 0.6697, 0.6689, 0.4633], ["Ga", 0.8346, 0.9998, 0.4636], ["Ga", 0.6657, 0.1661, 0.4627], ["Ga", 0.8348, 0.5007, 0.4645], ["Ga", 0.0011, 0.8343, 0.4652], ["Ga", 0.001, 0.3341, 0.464], ["N", 0.0, 0.5, 0.4519], ["N", 0.1667, 0.8333, 0.4519], ["N", 0.0, 0.0, 0.4519], ["N", 0.1667, 0.3333, 0.4519], ["N", 0.3333, 0.6667, 0.4519], ["N", 0.3333, 0.1667, 0.4519], ["N", 0.5, 0.5, 0.4519], ["N", 0.6667, 0.8333, 0.4519], ["N", 0.5, 0.0, 0.4519], ["N", 0.6667, 0.3333, 0.4519], ["N", 0.8333, 0.6667, 0.4519], ["N", 0.8333, 0.1667, 0.4519], ["Ga", 0.0, 0.5, 0.4163], ["Ga", 0.1667, 0.8333, 0.4163], ["Ga", 0.0, 0.0, 0.4163], ["Ga", 0.1667, 0.3333, 0.4163], ["Ga", 0.3333, 0.6667, 0.4163], ["Ga", 0.3333, 0.1667, 0.4163], ["Ga", 0.5, 0.5, 0.4163], ["Ga", 0.6667, 0.8333, 0.4163], ["Ga", 0.5, 0.0, 0.4163], ["Ga", 0.6667, 0.3333, 0.4163], ["Ga", 0.8333, 0.6667, 0.4163], ["Ga", 0.8333, 0.1667, 0.4163], ["N", 0.1667, 0.6667, 0.4046], ["N", 0.3333, 1.0, 0.4046], ["N", 0.1667, 0.1667, 0.4046], ["N", 0.3333, 0.5, 0.4046], ["N", 0.5, 0.8333, 0.4046], ["N", 0.5, 0.3333, 0.4046], ["N", 0.6667, 0.6667, 0.4046], ["N", 0.8333, 1.0, 0.4046], ["N", 0.6667, 0.1667, 0.4046], ["N", 0.8333, 0.5, 0.4046], ["N", 0.0, 0.8333, 0.4046], ["N", 1.0, 0.3333, 0.4046], ["Ga", 0.1667, 0.6667, 0.369], ["Ga", 0.3333, 1.0, 0.369], ["Ga", 0.1667, 0.1667, 0.369], ["Ga", 0.3333, 0.5, 0.369], ["Ga", 0.5, 0.8333, 0.369], ["Ga", 0.5, 0.3333, 0.369], ["Ga", 0.6667, 0.6667, 0.369], ["Ga", 0.8333, 1.0, 0.369], ["Ga", 0.6667, 0.1667, 0.369], ["Ga", 0.8333, 0.5, 0.369], ["Ga", 0.0, 0.8333, 0.369], ["Ga", 1.0, 0.3333, 0.369], ["N", 0.0, 0.5, 0.3573], ["N", 0.1667, 0.8333, 0.3573], ["N", 0.0, 0.0, 0.3573], ["N", 0.1667, 0.3333, 0.3573], ["N", 0.3333, 0.6667, 0.3573], ["N", 0.3333, 0.1667, 0.3573], ["N", 0.5, 0.5, 0.3573], ["N", 0.6667, 0.8333, 0.3573], ["N", 0.5, 0.0, 0.3573], ["N", 0.6667, 0.3333, 0.3573], ["N", 0.8333, 0.6667, 0.3573], ["N", 0.8333, 0.1667, 0.3573], ["Ga", 0.0, 0.5, 0.3217], ["Ga", 0.1667, 0.8333, 0.3217], ["Ga", 0.0, 0.0, 0.3217], ["Ga", 0.1667, 0.3333, 0.3217], ["Ga", 0.3333, 0.6667, 0.3217], ["Ga", 0.3333, 0.1667, 0.3217], ["Ga", 0.5, 0.5, 0.3217], ["Ga", 0.6667, 0.8333, 0.3217], ["Ga", 0.5, 0.0, 0.3217], ["Ga", 0.6667, 0.3333, 0.3217], ["Ga", 0.8333, 0.6667, 0.3217], ["Ga", 0.8333, 0.1667, 0.3217], ["N", 0.1667, 0.6667, 0.31], ["N", 0.3333, 1.0, 0.31], ["N", 0.1667, 0.1667, 0.31], ["N", 0.3333, 0.5, 0.31], ["N", 0.5, 0.8333, 0.31], ["N", 0.5, 0.3333, 0.31], ["N", 0.6667, 0.6667, 0.31], ["N", 0.8333, 1.0, 0.31], ["N", 0.6667, 0.1667, 0.31], ["N", 0.8333, 0.5, 0.31], ["N", 0.0, 0.8333, 0.31], ["N", 1.0, 0.3333, 0.31], ["H", 0.3333, 1.0, 0.2915], ["H", 0.1667, 0.1667, 0.2915], ["H", 0.3333, 0.5, 0.2915], ["H", 0.5, 0.8333, 0.2915], ["H", 0.6667, 0.6667, 0.2915], ["H", 0.6667, 0.1667, 0.2915], ["H", 0.8333, 0.5, 0.2915], ["H", 0.0, 0.8333, 0.2915], ["H", 1.0, 0.3333, 0.2915], ["Ga", 0.0028, 0.5094, 0.0009], ["Ga", 0.1732, 0.829, 0.0009], ["Ga", 0.9899, 0.9833, 0.0011], ["Ga", 0.1397, 0.317, 0.9994], ["Ga", 0.3377, 0.6671, 0.9966], ["Ga", 0.3235, 0.1618, 0.9986], ["Ga", 0.5004, 0.4956, 0.9964], ["Ga", 0.6651, 0.8485, 0.0003], ["Ga", 0.5211, 0.001, 0.0015], ["Ga", 0.6705, 0.334, 0.9993], ["Ga", 0.8373, 0.6888, 0.001], ["Ga", 0.84, 0.1666, 0.0001], ["N", 0.1746, 0.6659, 0.012], ["N", 0.3428, 0.0006, 0.0096], ["N", 0.1553, 0.1592, 0.011], ["N", 0.3247, 0.4886, 0.0077], ["N", 0.4939, 0.8262, 0.0134], ["N", 0.4977, 0.3293, 0.0102], ["N", 0.6613, 0.6721, 0.01], ["N", 0.8365, 0.0012, 0.0133], ["N", 0.6761, 0.1725, 0.0127], ["N", 0.8325, 0.5119, 0.0102], ["N", 0.0114, 0.8335, 0.0138], ["N", 0.9956, 0.3428, 0.0135], ["Ga", 0.1687, 0.6664, 0.0471], ["Ga", 0.3351, 0.0004, 0.0464], ["Ga", 0.1652, 0.166, 0.0469], ["Ga", 0.332, 0.4987, 0.0453], ["Ga", 0.4984, 0.8316, 0.0479], ["Ga", 0.4997, 0.333, 0.0461], ["Ga", 0.6647, 0.667, 0.0465], ["Ga", 0.8336, 0.0004, 0.048], ["Ga", 0.6684, 0.1679, 0.0476], ["Ga", 0.8331, 0.5015, 0.0466], ["Ga", 0.0016, 0.8335, 0.0485], ["Ga", 0.9997, 0.3346, 0.048], ["N", 0.0, 0.5, 0.0589], ["N", 0.1667, 0.8333, 0.0589], ["N", 0.0, 0.0, 0.0589], ["N", 0.1667, 0.3333, 0.0589], ["N", 0.3333, 0.6667, 0.0589], ["N", 0.3333, 0.1667, 0.0589], ["N", 0.5, 0.5, 0.0589], ["N", 0.6667, 0.8333, 0.0589], ["N", 0.5, 0.0, 0.0589], ["N", 0.6667, 0.3333, 0.0589], ["N", 0.8333, 0.6667, 0.0589], ["N", 0.8333, 0.1667, 0.0589], ["Ga", 0.0, 0.5, 0.0946], ["Ga", 0.1667, 0.8333, 0.0946], ["Ga", 0.0, 0.0, 0.0946], ["Ga", 0.1667, 0.3333, 0.0946], ["Ga", 0.3333, 0.6667, 0.0946], ["Ga", 0.3333, 0.1667, 0.0946], ["Ga", 0.5, 0.5, 0.0946], ["Ga", 0.6667, 0.8333, 0.0946], ["Ga", 0.5, 0.0, 0.0946], ["Ga", 0.6667, 0.3333, 0.0946], ["Ga", 0.8333, 0.6667, 0.0946], ["Ga", 0.8333, 0.1667, 0.0946], ["N", 0.1667, 0.6667, 0.1062], ["N", 0.3333, 1.0, 0.1062], ["N", 0.1667, 0.1667, 0.1062], ["N", 0.3333, 0.5, 0.1062], ["N", 0.5, 0.8333, 0.1062], ["N", 0.5, 0.3333, 0.1062], ["N", 0.6667, 0.6667, 0.1062], ["N", 0.8333, 1.0, 0.1062], ["N", 0.6667, 0.1667, 0.1062], ["N", 0.8333, 0.5, 0.1062], ["N", 0.0, 0.8333, 0.1062], ["N", 1.0, 0.3333, 0.1062], ["Ga", 0.1667, 0.6667, 0.1419], ["Ga", 0.3333, 1.0, 0.1419], ["Ga", 0.1667, 0.1667, 0.1419], ["Ga", 0.3333, 0.5, 0.1419], ["Ga", 0.5, 0.8333, 0.1419], ["Ga", 0.5, 0.3333, 0.1419], ["Ga", 0.6667, 0.6667, 0.1419], ["Ga", 0.8333, 1.0, 0.1419], ["Ga", 0.6667, 0.1667, 0.1419], ["Ga", 0.8333, 0.5, 0.1419], ["Ga", 0.0, 0.8333, 0.1419], ["Ga", 1.0, 0.3333, 0.1419], ["N", 0.0, 0.5, 0.1535], ["N", 0.1667, 0.8333, 0.1535], ["N", 0.0, 0.0, 0.1535], ["N", 0.1667, 0.3333, 0.1535], ["N", 0.3333, 0.6667, 0.1535], ["N", 0.3333, 0.1667, 0.1535], ["N", 0.5, 0.5, 0.1535], ["N", 0.6667, 0.8333, 0.1535], ["N", 0.5, 0.0, 0.1535], ["N", 0.6667, 0.3333, 0.1535], ["N", 0.8333, 0.6667, 0.1535], ["N", 0.8333, 0.1667, 0.1535], ["Ga", 0.0, 0.5, 0.1891], ["Ga", 0.1667, 0.8333, 0.1891], ["Ga", 0.0, 0.0, 0.1891], ["Ga", 0.1667, 0.3333, 0.1891], ["Ga", 0.3333, 0.6667, 0.1891], ["Ga", 0.3333, 0.1667, 0.1891], ["Ga", 0.5, 0.5, 0.1891], ["Ga", 0.6667, 0.8333, 0.1891], ["Ga", 0.5, 0.0, 0.1891], ["Ga", 0.6667, 0.3333, 0.1891], ["Ga", 0.8333, 0.6667, 0.1891], ["Ga", 0.8333, 0.1667, 0.1891], ["N", 0.1667, 0.6667, 0.2008], ["N", 0.3333, 1.0, 0.2008], ["N", 0.1667, 0.1667, 0.2008], ["N", 0.3333, 0.5, 0.2008], ["N", 0.5, 0.8333, 0.2008], ["N", 0.5, 0.3333, 0.2008], ["N", 0.6667, 0.6667, 0.2008], ["N", 0.8333, 1.0, 0.2008], ["N", 0.6667, 0.1667, 0.2008], ["N", 0.8333, 0.5, 0.2008], ["N", 0.0, 0.8333, 0.2008], ["N", 1.0, 0.3333, 0.2008], ["H", 0.3333, 1.0, 0.2194], ["H", 0.1667, 0.1667, 0.2194], ["H", 0.3333, 0.5, 0.2194], ["H", 0.5, 0.8333, 0.2194], ["H", 0.6667, 0.6667, 0.2194], ["H", 0.6667, 0.1667, 0.2194], ["H", 0.8333, 0.5, 0.2194], ["H", 0.0, 0.8333, 0.2194], ["H", 1.0, 0.3333, 0.2194], ["O", 0.3957, 0.5216, 0.689], ["O", 0.1672, 0.0376, 0.5974], ["O", 0.0837, 0.5027, 0.703], ["O", 0.5065, 0.9034, 0.6903], ["B", 0.762, 0.2178, 0.7446], ["B", 0.9097, 0.7447, 0.7923], ["Ca", 0.4256, 0.2115, 0.826], ["O", 0.7644, 0.1207, 0.9229], ["Ca", 0.7683, 0.9492, 0.8987], ["Ca", 0.0086, 0.8645, 0.5694], ["Ca", 0.9565, 0.8058, 0.6843], ["Ca", 0.6678, 0.9997, 0.584], ["Ca", 0.5187, 0.9234, 0.6411], ["Ca", 0.7428, 0.0005, 0.6972], ["Ca", 0.052, 0.3225, 0.6248], ["O", 0.7736, 0.1136, 0.7328], ["Ca", 0.8444, 0.657, 0.6167], ["Ca", 0.491, 0.2684, 0.9492], ["O", 0.611, 0.4725, 0.7374], ["Ca", 0.8127, 0.9164, 0.6294], ["Ca", 0.7724, 0.7109, 0.736], ["O", 0.7807, 0.2479, 0.5779], ["O", 0.0601, 0.09, 0.632], ["B", 0.5456, 0.386, 0.5965], ["Ca", 0.6646, 0.4129, 0.6584], ["Ca", 0.6549, 0.6708, 0.5683], ["Ca", 0.6921, 0.4025, 0.7704], ["O", 0.7576, 0.4009, 0.6936], ["O", 0.657, 0.983, 0.9767], ["O", 0.4688, 0.4688, 0.9042], ["Ca", 0.921, 0.3685, 0.6756], ["Ca", 0.2719, 0.8555, 0.7904], ["O", 0.4508, 0.9555, 0.8967], ["Ca", 0.4068, 0.5535, 0.6213], ["O", 0.5508, 0.1777, 0.8548], ["O", 0.5313, 0.1638, 0.6493], ["Ca", 0.5299, 0.9201, 0.9414], ["O", 0.8353, 0.7653, 0.8107], ["O", 0.2511, 0.9861, 0.9003], ["O", 0.2037, 0.065, 0.8473], ["Ca", 0.853, 0.02, 0.9505], ["B", 0.0388, 0.6599, 0.9569], ["Ca", 0.1321, 0.1814, 0.6729], ["O", 0.9848, 0.7645, 0.7225], ["Ca", 0.3419, 0.9775, 0.8595], ["B", 0.1071, 0.108, 0.6083], ["O", 0.0182, 0.6729, 0.593], ["Ca", 0.5002, 0.9587, 0.7336], ["O", 0.5009, 0.6464, 0.7672], ["Ca", 0.5704, 0.2812, 0.7178], ["O", 0.2062, 0.2537, 0.724], ["O", 0.2088, 0.5372, 0.6058], ["O", 0.9612, 0.9555, 0.92], ["B", 0.8248, 0.0337, 0.8511], ["O", 0.9119, 0.4185, 0.6363], ["O", 0.5001, 0.955, 0.5433], ["O", 0.6494, 0.7998, 0.9296], ["O", 0.1325, 0.7874, 0.968], ["Ca", 0.1805, 0.6411, 0.5698], ["Ca", 0.121, 0.6438, 0.6276], ["Ca", 0.696, 0.2396, 0.6175], ["B", 0.3685, 0.9905, 0.9103], ["O", 0.5313, 0.4908, 0.9634], ["Ca", 0.0246, 0.2889, 0.7225], ["O", 0.9424, 0.1832, 0.6845], ["O", 0.2073, 0.3583, 0.5438], ["O", 0.8081, 0.8096, 0.5944], ["O", 0.1796, 0.8381, 0.5476], ["O", 0.7929, 0.1539, 0.5413], ["O", 0.1599, 0.0074, 0.6834], ["O", 0.6903, 0.3069, 0.5436], ["O", 0.0539, 0.8237, 0.7921], ["O", 0.0122, 0.532, 0.9669], ["Ca", 0.0025, 0.2359, 0.5607], ["O", 0.9946, 0.0301, 0.5457], ["O", 0.4048, 0.9838, 0.8193], ["Ca", 0.8473, 0.4959, 0.5694], ["O", 0.6806, 0.2998, 0.9671], ["O", 0.753, 0.07, 0.6206], ["O", 0.3722, 0.7021, 0.5434], ["O", 0.2439, 0.4086, 0.654], ["O", 0.4726, 0.9794, 0.5997], ["B", 0.4352, 0.7124, 0.7571], ["Ca", 0.4022, 0.47, 0.7317], ["Ca", 0.2995, 0.2765, 0.5713], ["O", 0.8747, 0.3505, 0.7481], ["Ca", 0.0998, 0.0388, 0.8838], ["O", 0.4606, 0.2451, 0.5966], ["O", 0.6207, 0.8264, 0.5448], ["O", 0.3851, 0.7055, 0.9644], ["Ca", 0.3733, 0.0268, 0.5673], ["O", 0.2814, 0.1456, 0.9663], ["Ca", 0.8155, 0.7356, 0.9376], ["B", 0.4947, 0.8272, 0.544], ["O", 0.386, 0.0595, 0.7196], ["O", 0.4025, 0.0327, 0.9342], ["Ca", 0.6203, 0.6065, 0.796], ["Ca", 0.9984, 0.9708, 0.8248], ["Ca", 0.632, 0.0787, 0.8286], ["O", 0.7696, 0.8173, 0.7001], ["Ca", 0.8604, 0.3193, 0.9475], ["O", 0.3952, 0.6842, 0.7328], ["Ca", 0.366, 0.0007, 0.6795], ["Ca", 0.9349, 0.5421, 0.723], ["Ca", 0.6206, 0.6772, 0.6721], ["O", 0.0068, 0.4795, 0.5462], ["O", 0.4936, 0.4739, 0.5892], ["O", 0.9051, 0.988, 0.8635], ["Ca", 0.159, 0.9594, 0.9415], ["O", 0.4135, 0.8118, 0.7685], ["O", 0.63, 0.1914, 0.7514], ["O", 0.8392, 0.0594, 0.8269], ["O", 0.4764, 0.4488, 0.6552], ["O", 0.8149, 0.6544, 0.5465], ["Ca", 0.343, 0.0493, 0.6239], ["O", 0.3646, 0.1794, 0.5436], ["O", 0.0995, 0.2108, 0.5946], ["Ca", 0.6486, 0.1656, 0.8891], ["O", 0.6005, 0.3392, 0.9081], ["O", 0.8037, 0.6682, 0.6547], ["O", 0.8835, 0.8524, 0.9742], ["Ca", 0.1753, 0.0292, 0.7235], ["O", 0.7241, 0.0459, 0.8646], ["O", 0.9719, 0.6645, 0.9367], ["O", 0.5556, 0.3845, 0.8014], ["O", 0.6858, 0.4472, 0.6026], ["O", 0.827, 0.6463, 0.7747], ["O", 0.5754, 0.7574, 0.6378], ["B", 0.7518, 0.2369, 0.5535], ["Ca", 0.3087, 0.668, 0.6955], ["B", 0.5366, 0.4057, 0.9042], ["O", 0.9711, 0.2191, 0.9726], ["Ca", 0.4584, 0.5986, 0.9396], ["B", 0.3682, 0.4545, 0.6667], ["O", 0.2822, 0.8371, 0.648]]}, "definitions": "The barrier for holes is the channel's valence edge less the insulator's, and that for electrons is the insulator's conduction edge less the channel's. By our own rule, the glass's valence edge passes over one filled level for every 20 anions, which in oxides usually puts it 0.2 to 0.7 eV under the highest, and with nitrogen can put it further. Its conduction edge passes over up to as many empty levels that are spread over fewer than ten atoms.", "run_times": ["r²SCAN and HSE06 on the channel's crystal (4 atoms): 11 s on 16 vCPUs (Intel Xeon).", "melt, quench and vibrations of the glass with PET-MAD, 6 runs (126 atoms): 1,220 to 2,320 s each on 4 vCPUs (AMD EPYC, Intel Xeon).", "r²SCAN relaxation of the glass in the DFT code, 6 runs (126 atoms): 156 to 1,029 s each on 16 vCPUs (AMD EPYC, Intel Xeon).", "levels of the glass in the DFT code, once with HSE06 and twice with dielectric-dependent PBE0, 6 runs (126 atoms): 625 to 845 s each on 16 vCPUs (Intel Xeon).", "melt and quench of the insulator on the channel with PET-MAD, 10 runs (303 atoms): 606 to 1,333 s each on 16 vCPUs (AMD EPYC, Intel Xeon).", "r²SCAN relaxation of the stack in the DFT code, 10 runs (393 atoms): 496 to 2,220 s each on 16 vCPUs (Intel Xeon)."]}